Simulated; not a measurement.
{"fragment": "CH2CCHC", "formula": "C4H3", "face": "ScSi(010)", "about": "Part of a network of reactions for the thermal atomic layer deposition of ScSi on itself. The slab was cut from the crystal at rev-vdW-DF2's lattice (a = 3.975, b = 9.870, c = 3.658 Å), and is 7.6 Å thick, with its lowest 50% of atoms held and Sc and Si outermost. In rev-vdW-DF2 it had the lowest surface energy of 26 endings of 9 low-index faces that aren't polar, each in its smallest cell, at chemical potentials midway between those of the film's equilibria with its two neighbouring solids. In rev-vdW-DF2's tests of this slab with Cl, CO and an adatom, a finer k-mesh than the energies' moved an energy of adsorption by up to 0.01 eV (0.6%), a wider cell (where the site was the same) by 0.007 eV (0.3%), and more held layers by 0.02 eV (1.1%), where the percentages are of those energies' mean size. Its low work function can bring the program's warning of density in the vacuum, but 7.5 Å more vacuum moved the energies of HN(CH₃)₂, CH₃ and Br by at most 0.001 eV (0.1% of their binding).", "method": "Plane-wave PAW DFT. rev-vdW-DF2 made the structures and vibrations, from starts that learned potentials proposed, and r²SCAN+rVV10, optB88-vdW and RPBE are single points on those structures. optB88-vdW is close kin to rev-vdW-DF2, so their agreement shows little, and RPBE has no dispersion, so it binds large fragments too weakly. A star marks what is adsorbed. Each fragment is alone in its cell on a clean face, where a film that grows is crowded and rough. Energies are electronic, with no zero-point energy unless they say so. The slab is Sc32Si32, with its lowest 32 atoms held, in a cell of 1.16 nm² by 25 Å, with a dipole correction. Its k-mesh is 2×2 shifted for structures and 3×3 for energies, which are extrapolated from a Gaussian smearing of 0.2 eV. Each energy had a search for lower electronic states. rev-vdW-DF2's also tested for a magnet, and the other methods have spin only where it found one. Free molecules and solids were relaxed in rev-vdW-DF2 too, in cells and meshes of their own, and each method has one cutoff for them and the slab. Atoms count as bonded within 1.22 times the sum of their covalent radii plus 0.1 Å, and hollows of different stacking aren't told apart. Wavenumbers are with the slab held still, so by the reduced mass the stretch of a bond to one of its atoms is too low, by up to about half where that atom is much the lighter.", "search": "The learned potential PET-MAD relaxed 112 starts, which were made by docking it at random sites. It then tried 64 changes to the lowest. Another learned potential relaxed 144 more starts. DFT relaxed 5 of the proposed structures.", "known_errors": ["Against 9 binding energies of H, O and small molecules on Ru, Rh and Ir, derived from measurements, the mean absolute error was 0.33 eV (29% of the mean size) in rev-vdW-DF2, 0.49 (43%) in r²SCAN+rVV10, 0.33 (29%) in optB88-vdW and 0.29 (25%) in RPBE. In rev-vdW-DF2, all of them were too strong. RPBE's error is mostly that of NH₃ and two alkanes, which it binds too weakly or not at all. In rev-vdW-DF2, 7 differences between them of over 0.2 eV (0.61 on average) were 25% off, and 100% had the right sign. So rev-vdW-DF2 missed our pass mark (0.2 eV and 25%, with differences under 50% off and 85% right in sign). Trends between faces are barely tested. No measured case had a halogen, a precursor or a large ligand, or was on Mo or a compound.", "A random 75 early fragments were searched again, about three times as hard and from another seed. In rev-vdW-DF2 that found a state over 0.1 eV lower (3% of a mean formation energy) in 6 of them, by at most 0.8 eV. The larger ones among them had had about 50 to 65 starts on PET-MAD, where later ones have 112."], "first_starts_that_became_something_else_on_PET-MAD": {"cyclo[C(CH2)CCH]*": 8, "CCH2CHC*": 1}, "formation_energy_eV": {"reaction": "4 CH4(g) → CH2CCHC* + 6.5 H2(g)", "rev-vdW-DF2": 4.85, "r²SCAN+rVV10": 5.48, "optB88-vdW": 4.72, "RPBE": 6.0, "range": "1.28 eV, 24% of their mean size (0.76 eV without RPBE)", "signs": "agree"}, "in_rev-vdW-DF2": {"bonded": "C to 2 Sc and 1 Si; C to 1 Sc (×2); C to 2 Sc", "bonds_to_the_slab_Å": {"C1–Si(s)": [2.0], "C1–Sc(s)": [2.15, 2.44], "C2–Sc(s)": [2.44], "C4–Sc(s)": [2.33, 2.4], "C5–Sc(s)": [2.52]}, "own_bonds_Å": {"C1–C2": 1.4, "C2–H3": 1.1, "C2–C4": 1.43, "C4–C5": 1.36, "C5–H6": 1.1, "C5–H7": 1.11}, "bader_charge_e": -1.99, "bader_charges_e": {"C1": -1.15, "C2": -0.16, "H3": 0.01, "C4": -0.47, "C5": -0.21, "H6": 0.02, "H7": -0.04}, "work_function_eV": {"clean": 2.93, "with_it": 3.32}, "d_band_centre_of_the_bonded_atoms_when_clean_eV": 1.38, "largest_move_of_a_slab_atom_Å": 0.32, "wavenumbers_cm-1": "105 168 209 255 294 334 353 401 530 681 754 785 942 1084 1156 1309 1394 1516 2863 2944 3012", "poses_and_their_eV_above_it_on_the_structures_mesh": [["C to 2 Sc and 1 Si; C to 1 Sc (×2); C to 2 Sc", 0.0], ["C to 2 Sc and 1 Si; C to 2 Sc; C to 1 Sc", 0.03]], "structure_Å": "C1 0.00 0.00 1.15; C2 0.49 -0.85 2.15; H3 0.73 -0.46 3.15; C4 0.64 -2.25 1.86; C5 0.35 -3.34 2.60; H6 -0.15 -3.33 3.58; H7 0.67 -4.36 2.28; Si(s) -0.59 -0.97 -0.50; Sc(s) -0.76 1.69 0.07; Sc(s) 1.97 -1.11 0.22; Sc(s) -0.20 -3.61 0.16"}, "run_times": ["a search for a fragment's poses with the learned potential PET-MAD (71 atoms): 608 s on 16 vCPUs (AMD EPYC).", "relaxations with a learned potential, and not DFT (71 atoms): 22 s on one shared H100.", "rev-vdW-DF2 relaxation of a slab, 6 runs (64 to 71 atoms): 66 to 217 s each on 16 vCPUs (AMD EPYC, Intel Xeon).", "rev-vdW-DF2 single point on a slab, with a search for lower electronic states, 4 runs (64 to 71 atoms): 26 to 279 s each on 16 vCPUs (AMD EPYC, Intel Xeon).", "r²SCAN+rVV10 single point on a slab, with a search for lower electronic states, 2 runs (64 to 71 atoms): 99 to 108 s each on 16 vCPUs (AMD EPYC).", "optB88-vdW single point on a slab, with a search for lower electronic states, 2 runs (64 to 71 atoms): 32 to 34 s each on 16 vCPUs (AMD EPYC).", "RPBE single point on a slab, with a search for lower electronic states, 2 runs (64 to 71 atoms): 48 to 89 s each on 16 vCPUs (Intel Xeon).", "rev-vdW-DF2 force constants of an adsorbate by finite differences in the DFT code, 2 runs (71 atoms): 259 to 399 s each on 16 vCPUs (AMD EPYC)."]}